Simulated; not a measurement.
{"formula": "Cs4PbS3", "space_group": "P2_1", "property": "electric field gradients and quadrupole couplings", "method": {"name": "r²SCAN+rVV10", "program": "dft", "known_error": "In our tests on 74 crystals, 83 quadrupole couplings of various elements lay typically 10% from the measured ones, and within 25% four times in five, though small ones can be far off."}, "notes": ["The gradients are for atoms at rest. Vzz is the tensor's principal value of largest size. A coupling is the size of eQVzz/h, for the isotope's tabulated quadrupole moment Q (Stone, IAEA, INDC(NDS)-0833, 2021). A site's number counts its element's sites in the structure's order.", "Spin–orbit coupling is left out, which can move the gradients at and beside Pb. In our tests it moved some heavy elements' by next to nothing, and Bi's in Bi₂Se₃ by over half.", "We haven't compared a gradient at Pb1 and Pb2 with measurement, so the known error doesn't cover it.", "The remaining notes are on the crystal's structure and ground state.", "The gap in r²SCAN+rVV10 is typically 20 to 30% too narrow, by our tests."], "caution": "Some of these results are doubtful; see the notes after them.", "structure": {"cell": {"a": 12.998, "b": 7.959, "c": 13.55, "beta": 113.93}, "sites": [["Cs", "2a", -0.0001, 0, 0.3834], ["Cs", "2a", 0.0538, 0.2364, 0.8829], ["Cs", "2a", 0.1495, 0.4373, 0.39], ["Cs", "2a", 0.2239, 0.7996, 0.8501], ["Cs", "2a", 0.2253, 0.5419, 0.1278], ["Cs", "2a", 0.3381, 0.9214, 0.5838], ["Cs", "2a", 0.4723, 0.1219, 0.1189], ["Cs", "2a", 0.4929, 0.3832, 0.5948], ["Pb", "2a", 0.2174, 0.0578, 0.1883], ["Pb", "2a", 0.3175, 0.2734, 0.764], ["S", "2a", 0.0265, 0.2175, 0.1417], ["S", "2a", 0.1254, 0.1157, 0.6599], ["S", "2a", 0.2136, 0.8213, 0.32], ["S", "2a", 0.2783, 0.5587, 0.658], ["S", "2a", 0.3136, 0.4001, 0.94], ["S", "2a", 0.3736, 0.261, 0.3288]], "relaxed_in": "r²SCAN+rVV10", "starting_structure": "a guess, made by putting other elements into another crystal's structure, and relaxing or resizing it with learned potentials"}, "values": {"sites": {"Cs1": {"Vzz_1e21_V_per_m2": -7.62, "asymmetry": 0.74, "isotope": "133Cs", "quadrupole_coupling_size_MHz": 0.632, "highest_NQR_line_MHz": 0.128}, "Cs2": {"Vzz_1e21_V_per_m2": 6.99, "asymmetry": 0.31, "isotope": "133Cs", "quadrupole_coupling_size_MHz": 0.58, "highest_NQR_line_MHz": 0.123}, "Cs3": {"Vzz_1e21_V_per_m2": -9.03, "asymmetry": 0.74, "isotope": "133Cs", "quadrupole_coupling_size_MHz": 0.749, "highest_NQR_line_MHz": 0.151}, "Cs4": {"Vzz_1e21_V_per_m2": -12.2, "asymmetry": 0.92, "isotope": "133Cs", "quadrupole_coupling_size_MHz": 1.01, "highest_NQR_line_MHz": 0.198}, "Cs5": {"Vzz_1e21_V_per_m2": 8.78, "asymmetry": 0.84, "isotope": "133Cs", "quadrupole_coupling_size_MHz": 0.728, "highest_NQR_line_MHz": 0.144}, "Cs6": {"Vzz_1e21_V_per_m2": 3.76, "asymmetry": 0.23, "isotope": "133Cs", "quadrupole_coupling_size_MHz": 0.312, "highest_NQR_line_MHz": 0.067}, "Cs7": {"Vzz_1e21_V_per_m2": 15.7, "asymmetry": 0.87, "isotope": "133Cs", "quadrupole_coupling_size_MHz": 1.3, "highest_NQR_line_MHz": 0.255}, "Cs8": {"Vzz_1e21_V_per_m2": 10.8, "asymmetry": 0.26, "isotope": "133Cs", "quadrupole_coupling_size_MHz": 0.897, "highest_NQR_line_MHz": 0.191}, "Pb1": {"Vzz_1e21_V_per_m2": -20.4, "asymmetry": 0.58}, "Pb2": {"Vzz_1e21_V_per_m2": -21.7, "asymmetry": 0.27}, "S1": {"Vzz_1e21_V_per_m2": 9.29, "asymmetry": 0.16, "Vzz_axis": "towards a neighbouring Pb", "isotope": "33S", "quadrupole_coupling_size_MHz": 15.6, "highest_NQR_line_MHz": 7.83}, "S2": {"Vzz_1e21_V_per_m2": 9.92, "asymmetry": 0.15, "Vzz_axis": "towards a neighbouring Pb", "isotope": "33S", "quadrupole_coupling_size_MHz": 16.6, "highest_NQR_line_MHz": 8.35}, "S3": {"Vzz_1e21_V_per_m2": 9.47, "asymmetry": 0.09, "Vzz_axis": "towards a neighbouring Pb", "isotope": "33S", "quadrupole_coupling_size_MHz": 15.9, "highest_NQR_line_MHz": 7.96}, "S4": {"Vzz_1e21_V_per_m2": 9.63, "asymmetry": 0.08, "Vzz_axis": "towards a neighbouring Pb", "isotope": "33S", "quadrupole_coupling_size_MHz": 16.2, "highest_NQR_line_MHz": 8.09}, "S5": {"Vzz_1e21_V_per_m2": 9.55, "asymmetry": 0.24, "Vzz_axis": "towards a neighbouring Pb", "isotope": "33S", "quadrupole_coupling_size_MHz": 16.0, "highest_NQR_line_MHz": 8.08}, "S6": {"Vzz_1e21_V_per_m2": 9.26, "asymmetry": 0.13, "Vzz_axis": "towards a neighbouring Pb", "isotope": "33S", "quadrupole_coupling_size_MHz": 15.5, "highest_NQR_line_MHz": 7.79}}}, "ground_state": {"method": "r²SCAN+rVV10", "program": "dft", "energy_above_hull_meV_per_atom": 2, "magnetic_order": "none"}, "notes_on_the_results": {"notes": ["By Löwdin's projections, S2's p orbital along the axis of Vzz holds 1.40 electrons, and the two across it 1.66 each on average; S4's p orbital along the axis of Vzz holds 1.39 electrons, and the two across it 1.65 each on average; S5's p orbital along the axis of Vzz holds 1.41 electrons, and the two across it 1.66 each on average. These counts move charge from anions to cations, so they compare only between sites with like neighbours, and to about 0.03 electron. In our tests such counts followed large changes of a gradient, but not always those of about 10%.", "Where the asymmetry is near 1, Vzz's sign and axis say little."]}, "run_times": {"this_property": ["r²SCAN+rVV10 single point with electric field gradients (32 atoms, 36 k-points): 29 s on 16 vCPUs (AMD EPYC).", "r²SCAN+rVV10 single point (32 atoms, 36 k-points): 42 s on 16 vCPUs (AMD EPYC).", "Together these used 19 vCPU-minutes."]}}